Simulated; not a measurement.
{"formula": "La5AuGa4Al15", "space_group": "I4mm", "property": "relaxed structure and formation energy", "method": {"name": "r²SCAN", "program": "dft", "known_error": "On alloys and other crystals with few anions or none in our tests, it missed measured formation enthalpies by 0.05 eV per atom and volumes by 1.5% on average. Its competing phases and elements may have used any of our builds. Put on one zero, their energies agreed within 0.13 meV per atom in nine of ten, but about one magnetic run in fifty ended in another state."}, "notes": ["A learned potential took the relaxation's first steps, and DFT finished it. No distortion of lower symmetry was looked for, except any that an order of spins or orbitals brings, so the crystal may be unstable against one.", "The values with spin–orbit coupling rest on a further run, with no atom moved. All the others leave it out.", "The hull is built from a list of measured and predicted phases of these elements, in the same method. Most of those were relaxed by a learned potential and then loosely by DFT, which in a few left the potential's cell as it was.", "In our tests the cohesive energies of 22 transition metals missed by 0.4 eV per atom on average, and a compound carries its elements' errors in proportion.", "The states at the Fermi level are averaged over about 0.1 eV.", "A label such as La1 counts that element's sites, in the structure's order.", "The formation energy is relative to double hcp La, fcc Au, α-Ga and fcc Al.", "Our list of phases has no other structure of this formula, so none was compared."], "values": {"formation_energy_eV_per_atom": -0.519, "energy_above_hull_meV_per_atom": 2, "cohesive_energy_eV_per_atom": 4.05, "band_gap_eV": 0.0, "states_at_fermi_level_per_eV_per_atom": 0.54, "unenhanced_sommerfeld_coefficient_mJ_per_K2_per_mol_of_atoms": 1.26, "density_g_per_cm3": 5.05, "volume_Å3_per_atom": 20.73, "magnetic_order": "none", "formation_energy_with_spin_orbit_eV_per_atom": -0.524, "band_gap_with_spin_orbit_eV": 0.0, "states_at_fermi_level_with_spin_orbit_per_eV_per_atom": 0.54, "dimensions_of_bonding": 3, "is_polar": true, "nearest_neighbours_Å": {"Ga–Al": 2.5, "Au–Al": 2.52, "La–Al": 3.26}, "neighbours": {"La1, La2, La3 and La5": "12 Al at 3.30 to 3.55 Å and 4 Ga at 3.30 to 3.31 Å", "La4": "12 Al (4 at 3.26, 4 at 3.45 and 4 at 3.53 Å) and 4 Au at 3.36 Å", "Au": "5 Al (1 at 2.52 and 4 at 2.57 Å) and 4 La at 3.36 Å", "Ga1, Ga2, Ga3 and Ga4": "5 Al at 2.50 to 2.64 Å and 4 La at 3.30 to 3.31 Å", "Al1": "1 Au at 2.52 Å, 4 Al at 2.67 Å and 4 La at 3.26 Å", "Al2, Al3, Al4 and Al5": "1 Ga at 2.50 to 2.55 Å, 4 Al at 2.64 to 2.67 Å and 4 La at 3.30 to 3.32 Å", "Al6": "2 Au at 2.57 Å, 6 Al (2 at 2.67 and 4 at 3.06 Å) and 4 La at 3.53 Å [distorted cuboctahedron]", "Al7, Al8, Al9 and Al10": "2 Ga at 2.62 to 2.64 Å, 6 Al (2 at 2.64 to 2.67 and 4 at 3.06 Å) and 4 La at 3.45 to 3.55 Å [distorted cuboctahedron]"}, "lowest_mixture_of_other_formulas": [{"formula": "LaGaAl3", "space_group": "I4mm", "share_of_atoms": 0.6, "formation_energy_eV_per_atom": -0.469, "structure_is_from": "Alexandria"}, {"formula": "La2AuGaAl6", "space_group": "P4mm", "share_of_atoms": 0.4, "formation_energy_eV_per_atom": -0.598, "structure_is_by_analogy": true}], "energy_above_that_mixture_meV_per_atom": 2}, "structure": {"cell": {"a": 4.325, "c": 55.41}, "sites": [["La", "2a", 0, 0, 0], ["La", "2a", 0, 0, 0.1988], ["La", "2a", 0, 0, 0.3994], ["La", "2a", 0, 0, 0.6007], ["La", "2a", 0, 0, 0.7991], ["Au", "2a", 0, 0, 0.0755], ["Ga", "2a", 0, 0, 0.2764], ["Ga", "2a", 0, 0, 0.477], ["Ga", "2a", 0, 0, 0.6762], ["Ga", "2a", 0, 0, 0.877], ["Al", "2a", 0, 0, 0.1209], ["Al", "2a", 0, 0, 0.3224], ["Al", "2a", 0, 0, 0.5222], ["Al", "2a", 0, 0, 0.7219], ["Al", "2a", 0, 0, 0.9227], ["Al", "4b", 0, 0.5, 0.0503], ["Al", "4b", 0, 0.5, 0.1493], ["Al", "4b", 0, 0.5, 0.2492], ["Al", "4b", 0, 0.5, 0.3499], ["Al", "4b", 0, 0.5, 0.4502]], "relaxed_in": "r²SCAN", "before_relaxation": {"source": "a guess, made by putting other elements into another crystal's structure, and relaxing or resizing it with learned potentials", "space_group": "I4mm", "cell": {"a": 4.354, "c": 54.064}, "sites": [["La", "2a", 0, 0, 0], ["La", "2a", 0, 0, 0.1991], ["La", "2a", 0, 0, 0.3989], ["La", "2a", 0, 0, 0.6002], ["La", "2a", 0, 0, 0.7988], ["Au", "2a", 0, 0, 0.0743], ["Ga", "2a", 0, 0, 0.2766], ["Ga", "2a", 0, 0, 0.4762], ["Ga", "2a", 0, 0, 0.6763], ["Ga", "2a", 0, 0, 0.8766], ["Al", "2a", 0, 0, 0.1209], ["Al", "2a", 0, 0, 0.3228], ["Al", "2a", 0, 0, 0.5221], ["Al", "2a", 0, 0, 0.7226], ["Al", "2a", 0, 0, 0.9227], ["Al", "4b", 0, 0.5, 0.0499], ["Al", "4b", 0, 0.5, 0.1493], ["Al", "4b", 0, 0.5, 0.2495], ["Al", "4b", 0, 0.5, 0.3495], ["Al", "4b", 0, 0.5, 0.4495]]}}, "notes_on_the_results": {"notes": ["The relaxed crystal is itself among the listed phases, one built by analogy with a form of La₅Cu₄AuAl₁₅.", "No lower state came from starting with parallel or opposed spins. The first, coarse run had moments, which died in the relaxation."]}, "run_times": {"relaxation_and_ground_state": ["The learned potential PET-MAD, first guess at the structure, which DFT may not use (25 atoms): 9 s on 4 vCPUs (AMD EPYC).", "r²SCAN single point, 11 runs: from 9 s (25 atoms, 128 k-points, light settings) to 95 s (50 atoms, 100 k-points, spin-polarised, light settings) on 16 vCPUs (AMD EPYC), summing to 5.4 min.", "r²SCAN single point (25 atoms, 81 k-points, light settings): 19 s on 4 vCPUs (AMD EPYC).", "r²SCAN relaxation, 2 runs (25 atoms, 81 k-points, spin-polarised, 5 steps): 55 to 59 s each on 16 vCPUs (AMD EPYC).", "r²SCAN single point with band energies (25 atoms, 81 k-points, bands at 71 k-points): 28 s on 16 vCPUs (AMD EPYC).", "r²SCAN single point with density of states (25 atoms, 49 k-points, 392-point k-mesh for the density of states): 25 s on 16 vCPUs (AMD EPYC).", "r²SCAN+SOC single point with density of states (25 atoms, 49 k-points, 392-point k-mesh for the density of states): 73 s on 16 vCPUs (AMD EPYC).", "Together these used 2.5 vCPU-hours."]}}